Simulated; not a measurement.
{"formula": "Cs3Ag2PbCl9", "space_group": "P-3m1", "property": "relaxed structure and formation energy", "method": {"name": "r²SCAN+rVV10", "program": "our DFT code", "known_error": "On compounds with a large volume per atom in our tests, it missed measured formation enthalpies by 0.06 eV per atom and volumes by 1.7% on average. Its competing phases and elements may have used any of our builds. Put on one zero, their energies agreed within 0.13 meV per atom in nine of ten, but about one magnetic run in fifty ended in another state."}, "notes": ["A learned potential took the relaxation's first steps, and DFT finished it. No distortion of lower symmetry was looked for, except any that an order of spins or orbitals brings, so the crystal may be unstable against one.", "The values with spin–orbit coupling rest on a further run, with no atom moved and the spins started along c. All the others leave it out. In our tests on six compounds, our DFT code and VASP differed by 0.01 eV per atom on average in the coupling's effect on the formation energy.", "The hull is built from a list of measured and predicted phases of these elements, in the same method. Most of those were relaxed by a learned potential and then loosely by DFT, which in a few left the potential's cell as it was.", "In our tests the cohesive energies of 22 transition metals missed by 0.4 eV per atom on average, and a compound carries its elements' errors in proportion.", "Without spin–orbit coupling, which lowers free atoms of Tl, Pb, Bi and Po, the cohesive energy is too high.", "The states at the Fermi level are averaged over about 0.1 eV.", "A label such as Cs1 counts that element's sites, in the structure's order.", "The formation energy is relative to bcc Cs, fcc Ag, fcc Pb and Cl₂ molecules.", "Our list of phases has no other structure of this formula, so none was compared.", "Without a U, r²SCAN+rVV10 can turn an insulating oxide or halide with moments into a metal.", "r²SCAN+rVV10 can give a metal moments that are too large, or that the real one lacks, and can choose the wrong order."], "caution": "Some of these results are doubtful; see the notes after them.", "structure": {"cell": {"a": 7.405, "c": 9.106}, "sites": [["Cs", "1a", 0, 0, 0], ["Cs", "2d", "1/3", "2/3", 0.3209], ["Ag", "2d", "1/3", "2/3", 0.8436], ["Pb", "1b", 0, 0, 0.5], ["Cl", "3e", 0.5, 0, 0], ["Cl", "6i", 0.1717, 0.8283, 0.6702]], "relaxed_in": "r²SCAN+rVV10", "before_relaxation": {"source": "a calculated one from the Alexandria database", "space_group": "P-3m1", "cell": {"a": 7.563, "c": 9.309}, "sites": [["Cs", "1a", 0, 0, 0], ["Cs", "2d", "1/3", "2/3", 0.3205], ["Ag", "2d", "1/3", "2/3", 0.8441], ["Pb", "1b", 0, 0, 0.5], ["Cl", "3e", 0.5, 0, 0], ["Cl", "6i", 0.1712, 0.8288, 0.6711]]}}, "values": {"formation_energy_eV_per_atom": -1.541, "energy_above_hull_meV_per_atom": 13, "cohesive_energy_eV_per_atom": 3.11, "band_gap_eV": 0.0, "states_at_fermi_level_per_eV_per_atom": 0.31, "unenhanced_sommerfeld_coefficient_mJ_per_K2_per_mol_of_atoms": 0.72, "density_g_per_cm3": 4.38, "volume_Å3_per_atom": 28.82, "magnetic_order": "antiferromagnetic", "kind_of_order_is_decided_in_this_method": false, "net_moment_μB_per_formula_unit": 0.0, "formation_energy_with_spin_orbit_eV_per_atom": -1.524, "band_gap_with_spin_orbit_eV": 0.0, "states_at_fermi_level_with_spin_orbit_per_eV_per_atom": 0.31, "dimensions_of_bonding": 3, "is_polar": false, "nearest_neighbours_Å": {"Ag–Cl": 2.57, "Pb–Cl": 2.69, "Cs–Cl": 3.62}, "neighbours": {"Cs1": "12 Cl (6 at 3.70 and 6 at 3.72 Å) [CsCl₁₂ cuboctahedron]", "Cs2": "12 Cl (3 at 3.62, 6 at 3.70 and 3 at 3.80 Å) [CsCl₁₂ cuboctahedron]", "Ag": "6 Cl (3 at 2.57 and 3 at 2.61 Å) [AgCl₆ octahedron]", "Pb": "6 Cl at 2.69 Å [PbCl₆ octahedron]", "Cl1": "2 Ag at 2.57 Å (180° apart) and 4 Cs (2 at 3.62 and 2 at 3.70 Å)", "Cl2": "1 Ag at 2.61 Å, 1 Pb at 2.69 Å (Ag–Cl–Pb 178°) and 4 Cs (2 at 3.70, 1 at 3.72 and 1 at 3.80 Å)"}, "lowest_mixture_of_other_formulas": [{"formula": "CsAgCl3", "space_group": "I4/mmm", "share_of_atoms": 0.667, "formation_energy_eV_per_atom": -1.413, "structure_is_from": "the Materials Project"}, {"formula": "CsPb2Cl5", "space_group": "I4/mcm", "share_of_atoms": 0.229, "formation_energy_eV_per_atom": -1.71, "structure_is_from": "the Materials Project"}, {"formula": "Cs4PbCl6", "space_group": "R-3c", "share_of_atoms": 0.105, "formation_energy_eV_per_atom": -2.113, "structure_is_from": "the Materials Project"}], "energy_above_that_mixture_meV_per_atom": 13}, "notes_on_the_results": {"notes": ["Through its 6 Cl, Ag shares corners with 3 Ag (Ag–Cl–Ag 180°) and 3 Pb. Through its 6 Cl, Pb shares corners with 6 Ag. That count leaves out Cs.", "The magnetic order is undecided, since the lowest states are too close to rank with confidence.", "Its Fermi level lies about 0.9 eV below a gap of about 2.6 eV, with 4 holes between them for every 30 atoms."]}, "run_times": {"relaxation_and_ground_state": ["The learned potential PET-MAD, first guess at the structure, which DFT may not use (15 atoms): 20 s on 4 vCPUs (Intel Xeon).", "Our DFT code, r²SCAN+rVV10 single point, 2 runs (15 atoms): 13 s (18 k-points, spin-polarised) and 14 s (4×4×4 k-mesh, light settings) on 4 vCPUs (Intel Xeon).", "Our DFT code, r²SCAN+rVV10 single point, 10 runs: from 8 s (15 atoms, 4×4×4 k-mesh, spin-polarised, light settings) to 36 s (30 atoms, 32 k-points, spin-polarised, light settings) on 16 vCPUs (Intel Xeon), summing to 3.5 min.", "Our DFT code, r²SCAN+rVV10 relaxation, 2 runs (15 atoms, 100 k-points, spin-polarised, 5 steps): 22 to 31 s each on 16 vCPUs (Intel Xeon).", "Our DFT code, r²SCAN+rVV10 single point with band energies (30 atoms, 144 k-points, bands at 51 k-points, spin-polarised): 2.1 min on 16 vCPUs (Intel Xeon).", "Our DFT code, r²SCAN+rVV10 single point with density of states (30 atoms, 36 k-points, 288-point k-mesh for the density of states, spin-polarised): 45 s on 16 vCPUs (AMD EPYC).", "Our DFT code, r²SCAN+rVV10+SOC single point with density of states (30 atoms, 36 k-points, 288-point k-mesh for the density of states): 1.7 min on 16 vCPUs (Intel Xeon).", "Together these used 2.4 vCPU-hours."]}}